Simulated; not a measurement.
{"formula": "C15H19ClN2Pd", "space_group": "P-1", "property": "spin–orbit splittings at the band edges", "method": {"name": "r²SCAN with spin–orbit coupling", "program": "dft", "known_error": "In our tests on 11 semiconductors with no atom heavier than tellurium, r²SCAN's split-off energies were typically 5% under the measured ones (in Carrier and Wei, arXiv:cond-mat/0403409), while its gaps are usually too narrow, and its spin splittings have had only one test against measurement (Sakano et al., arXiv:1205.3005)."}, "notes": ["The bands, and so the gap, were made self-consistent with spin–orbit coupling, with no atom moved.", "The crystal has an inversion, which with time reversal keeps every level twofold, so no band's spins are split.", "Coordinates of k are in the reciprocal axes of the conventional cell.", "The remaining notes are on the crystal's structure and ground state.", "In a crystal of molecules, the gap in r²SCAN+rVV10 was typically 35 to 45% narrower than by G₀W₀ in our tests."], "structure": {"cell": {"a": 8.238, "b": 9.527, "c": 10.739, "alpha": 113.25, "beta": 104.7, "gamma": 99}, "sites": [["N", "2i", 0.0952, 0.2578, 0.3605], ["N", "2i", 0.2313, 0.7301, 0.7743], ["H", "2i", 0.0429, 0.7835, 0.0865], ["H", "2i", 0.0025, 0.7476, 0.9047], ["H", "2i", 0.0377, 0.3723, 0.786], ["H", "2i", 0.0484, 0.2776, 0.6088], ["H", "2i", 0.116, 0.1098, 0.7077], ["H", "2i", 0.1137, 0.9414, 0.0489], ["H", "2i", 0.1859, 0.9019, 0.4239], ["H", "2i", 0.2317, 0.4351, 0.7531], ["H", "2i", 0.24, 0.9696, 0.8941], ["H", "2i", 0.2882, 0.6865, 0.6982], ["H", "2i", 0.3146, 0.9363, 0.7493], ["H", "2i", 0.2965, 0.3409, 0.9482], ["H", "2i", 0.3118, 0.789, 0.2341], ["H", "2i", 0.4182, 0.2375, 0.2296], ["H", "2i", 0.358, 0.3748, 0.4686], ["H", "2i", 0.4317, 0.1492, 0.508], ["H", "2i", 0.31, 0.3596, 0.1724], ["H", "2i", 0.411, 0.283, 0.7466], ["H", "2i", 0.4772, 0.5586, 0.7001], ["Pd", "2i", 0.0125, 0.4477, 0.3353], ["C", "2i", -0.0071, -0.005, 0.3321], ["C", "2i", 0.0357, 0.8763, 0.6914], ["C", "2i", 0.0978, 0.8139, 1.015], ["C", "2i", 0.089, 0.39, 0.7068], ["C", "2i", 0.1613, 0.0019, 0.4053], ["C", "2i", 0.2133, 0.8862, 0.7816], ["C", "2i", 0.2687, 0.7751, 0.0237], ["C", "2i", 0.2579, 0.2643, 0.4307], ["C", "2i", 0.297, 0.1382, 0.4532], ["C", "2i", 0.3343, 0.7395, 0.9097], ["C", "2i", 0.3641, 0.7674, 0.1473], ["C", "2i", 0.4164, 0.3059, 0.9548], ["C", "2i", 0.4358, 0.3358, 0.201], ["C", "2i", 0.4933, 0.701, 0.9201], ["C", "2i", 0.4805, 0.2737, 0.8419], ["Cl", "2i", 0.2816, 0.6434, 0.4616]], "relaxed_in": "r²SCAN+rVV10", "starting_structure": "a measured one from the Crystallography Open Database"}, "values": {"r²SCAN_gap_without_the_coupling_eV": 2.33, "r²SCAN_gap_with_the_coupling_eV": 2.31, "valence_top_at": "zone-boundary point k = (0, 0, 0.5)", "conduction_bottom_at": "near k = (0.21, 0.54, −0.42)", "valence_spin_splitting_meV": 0, "valence_spin_splitting_coefficient_α_eV_Å": 0, "conduction_spin_splitting_meV": 0, "conduction_spin_splitting_coefficient_α_eV_Å": 0}, "ground_state": {"method": "r²SCAN+rVV10", "program": "dft", "energy_above_hull_meV_per_atom": 165, "magnetic_order": "none"}, "notes_on_the_results": {"notes": ["Without the coupling, neither edge is a threefold level that lies clear of the other bands, so no split-off energy is given.", "The remaining notes are on the crystal's structure and ground state.", "Its volume ends 7% smaller than in the measured structure from which it began. The calculation leaves out thermal and zero-point expansion."]}, "run_times": {"this_property": ["r²SCAN single point, 2 runs (76 atoms): 16 s (18 k-points) and 51 s (72 k-points) on 16 vCPUs.", "r²SCAN single point with band energies, 2 runs (76 atoms, 18 k-points): 46 s (bands at 23 k-points) and 63 s (bands at 70 k-points) on 16 vCPUs (Intel Xeon).", "r²SCAN+SOC single point with band energies (76 atoms, 18 k-points, with a search for the band edges over many further k-points): 60 s on 16 vCPUs (Intel Xeon).", "Together these used 63 vCPU-minutes."]}}